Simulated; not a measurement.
{"formula": "TmAs", "space_group": "Fm-3m", "property": "relaxed structure and ground state", "method": {"name": "vdW-DF3-opt2", "program": "VASP 6.6.1", "in_general": "The crystal is relaxed with density functional theory in VASP, a plane-wave PAW code, using vdW-DF3-opt2, a nonlocal van der Waals functional, with spin. DFT starts from a learned potential's guess (PET-MAD or PET-OMat) where that lies near the starting structure, and from the starting structure too where the guess goes far. A few collinear magnetic orders are tried wherever a moment survives, and the relaxation keeps the starting symmetry unless such an order lowers it. All this is at 0 K, for perfectly ordered crystals, without zero-point energy, spin–orbit coupling or a Hubbard U. VASP gives the energies, forces and stresses, and our own optimiser moves the atoms and the cell, with the stress corrected for the finite cutoff.", "caveats": ["Holding 4f in the core can leave false steps in formation energy against La and Lu, which keep it in the valence. We haven't measured them in vdW-DF3-opt2. A frozen 4f shell overstates the lanthanides' contraction. In our r²SCAN tests against measured cells, insulators' volumes were typically 2% too large with Pr or Nd and 1 to 2% too small with Dy to Tm, against 0.5% too large with Y, La or Lu.", "Our PAW files hold the 4f electrons of Tm in the core, as those of a trivalent ion, so its 4f moments and levels are left out unless a method treats that shell by name."]}, "notes": ["Tm is calculated as trivalent, with its 4f electrons held in the core, so their moment and levels are left out.", "Holding 4f in the core can leave false steps in formation energy against La and Lu, which keep it in the valence. We haven't measured them in vdW-DF3-opt2. A frozen 4f shell overstates the lanthanides' contraction. In our r²SCAN tests against measured cells, insulators' volumes were typically 2% too large with Pr or Nd and 1 to 2% too small with Dy to Tm, against 0.5% too large with Y, La or Lu."], "structure": {"cell": {"a": 5.691}, "sites": [["Tm", "4a", 0, 0, 0], ["As", "4b", 0.5, 0.5, 0.5]], "relaxed_in": "vdW-DF3-opt2", "starting_structure": "a measured one from the Crystallography Open Database", "before_relaxation": {"space_group": "Fm-3m", "cell": {"a": 5.711}, "sites": [["Tm", "4a", 0, 0, 0], ["As", "4b", 0.5, 0.5, 0.5]]}}, "values": {"volume_Å3_per_atom": 23.04, "density_g_per_cm3": 8.79, "formation_energy_eV_per_atom": -1.565, "band_gap_eV": 0.0, "magnetic_order_without_4f_moments": "none"}, "measured": ["Measured at an unlisted temperature: a = 5.711 Å (Wyckoff, Crystal Structures, volume 1, 1963; COD 9008750). The relaxed volume is 1.1% smaller."], "notes_on_the_results": {"notes": ["Relaxed TmAs: space group Fm-3m, 2 atoms in the primitive cell, 23.04 Å³ per atom, 8.79 g/cm³", "Neighbours: Tm has 6 As at 2.85 Å [TmAs₆ octahedron]. As has 6 Tm at 2.85 Å.", "Formation energy: −1.565 eV per atom, from hcp Tm (space group P6_3/mmc) and grey As (space group R-3m).", "Magnetism: no moments. No lower state came from starting with parallel spins. Tm's 4f moment is left out, since its 4f electrons are held in the core.", "Band gap (vdW-DF3-opt2): none, so it is a metal. Its electrons could fill whole bands, but these overlap the next by at least 1.07 eV. The density of states at the Fermi level, averaged over about 0.1 eV, is 0.11 per eV per atom."]}, "run_times": {"this_calculation": ["VASP, vdW-DF3-opt2 single point, 3 runs (2 atoms, light settings): from 11 s (5×5×5 k-mesh, spin-polarised) to 15 s (1,024 k-points, spin-polarised) on 16 vCPUs, summing to 37 s.", "The learned potential PET-OMat, finite-difference Hessian to precondition DFT's relaxation, 2 runs (2 atoms): 8 to 9 s each on 4 vCPUs (AMD EPYC).", "VASP, vdW-DF3-opt2 relaxation, 2 runs (2 atoms, 3 steps): 36 s (1,024 k-points) and 49 s (13×13×13 k-mesh) on 16 vCPUs (AMD EPYC).", "VASP, vdW-DF3-opt2 single point with band energies (2 atoms, 1,024 k-points, bands at 96 k-points): 27 s on 16 vCPUs (Intel Xeon).", "Together these used 41 vCPU-minutes."]}}